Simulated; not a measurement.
{"formula": "ZrTeSeS", "space_group": "P2_1/m", "property": "one free layer's structure and bands, and the energy to peel it off the crystal", "method": {"name": "r²SCAN+rVV10, with HSE06 for the gap that is marked so", "program": "dft", "known_error": "In our tests its exfoliation energies lay within the wide scatter of measurements for three crystals and 35% under the one measurement for a fourth, the gaps of 11 monolayers were on average a fifth narrower than tunnelling spectra give on a substrate (which itself narrows them), and the ionisation energies of three dichalcogenides were within 0.15 eV of the usual values on a substrate, so that with the narrow gaps their affinities came out 0.4 to 0.6 eV too large, while wide-gap BN's ionisation energy was 1.5 eV too small. Those tests were all without HSE06."}, "notes": ["X lies along the layer's a, and Y along its b.", "The layer's other figures leave out spin–orbit coupling.", "The shortest contact between the crystal's layers is Te–Se.", "The layer was relaxed with about 14 Å of vacuum between its images, keeping its symmetry, and wasn't tested for distortions or unstable vibrations. Its cell is converged to about 0.3% by its stress, with any steps made between relaxations in fixed cells.", "The space group and the ground state are the bulk crystal's, as are the sizes of the errors in the later notes, though their warnings about the method hold for the layer too."], "caution": "Some of these results are doubtful; see the notes after them.", "values": {"exfoliation_energy_meV_per_Å2": 21.9, "exfoliation_energy_meV_per_atom": 56, "layer_band_gap_eV": 0.11, "layer_gap_is_direct": false, "layer_least_direct_gap_eV": 0.24, "layer_valence_top_at": "a point 0.2 of the way from Γ to Y", "layer_conduction_bottom_at": "Y", "layer_band_gap_hse06_eV": 0.49, "layer_band_gap_with_spin_orbit_eV": 0.18, "layer_ionisation_energy_eV": 4.99, "layer_electron_affinity_eV": 4.88, "layer_magnetic_order": "none", "layer_thickness_between_outermost_nuclei_Å": 6.74, "layer_strain_when_freed_percent": 0.0, "layer_spacing_in_the_crystal_Å": 9.68, "shortest_contact_between_layers_Å": 4.04}, "structure": {"free_layer": {"layer_group_in_its_standard_setting": "p2_1/m11", "cell": {"a": 3.793, "b": 5.348, "gamma": 90.0}, "columns": ["element", "x", "y", "height_Å"], "atoms": [["Zr", 0.75, 0.244, -1.352], ["Zr", 0.25, 0.756, 1.352], ["Te", 0.25, 0.0222, -3.369], ["Te", 0.75, 0.9778, 3.369], ["Se", 0.25, 0.4912, -2.836], ["Se", 0.75, 0.5088, 2.836], ["S", 0.75, 0.7551, -0.432], ["S", 0.25, 0.2449, 0.432]], "relaxed_in": "r²SCAN+rVV10"}, "bulk_crystal": {"cell": {"a": 5.348, "b": 3.793, "c": 10.307, "beta": 110.14}, "sites": [["Zr", "2e", 0.1514, 0.25, 0.3605], ["Te", "2e", 0.2103, 0.25, 0.8473], ["Se", "2e", 0.7045, 0.25, 0.7935], ["S", "2e", 0.725, 0.25, 0.455]], "relaxed_in": "r²SCAN+rVV10", "starting_structure": "a calculated one from the Open Quantum Materials Database"}}, "ground_state": {"method": "r²SCAN+rVV10", "program": "dft", "energy_above_hull_meV_per_atom": 53, "magnetic_order": "none"}, "notes_on_the_results": {"notes": ["Where the edges lie is less sure than the gap, since other valleys may come close.", "In HSE06, by the DFT code, at the same positions and without spin–orbit coupling, the layer's gap is 0.49 eV, indirect by 0.15 eV. The crystal's gap in HSE06 is 0.23 eV.", "In the DFT code's r²SCAN+rVV10, the layer's gap is 0.18 eV with spin–orbit coupling and 0.11 eV without. The gaps alone don't show whether it has inverted the bands.", "The remaining notes are on the crystal's structure and ground state.", "The crystal's relaxation moved far from the starting structure.", "The ground state's bands, in r²SCAN+rVV10, touch or overlap only slightly, and that functional can close a real gap."]}, "run_times": {"this_property": ["r²SCAN+rVV10 single point, 9 runs (8 atoms): from 11 s (165 k-points, cell with vacuum) to 34 s (1,155 k-points) on 16 vCPUs (AMD EPYC), summing to 2.8 min.", "r²SCAN+rVV10 single point, 2 runs (8 atoms): 16 s (48 k-points, cell with vacuum) and 16 s (30 k-points) on 4 vCPUs.", "r²SCAN+rVV10 relaxation in a fixed cell, 3 runs (8 atoms, 165 k-points, cell with vacuum): from 12 s (5 steps) to 26 s (7 steps) on 16 vCPUs (AMD EPYC), summing to 53 s.", "r²SCAN+rVV10 single point with band energies, 3 runs (8 atoms, 48 k-points, cell with vacuum): from 7 s (bands at 32 k-points) to 14 s (bands at 82 k-points) on 16 vCPUs (AMD EPYC), summing to 31 s.", "r²SCAN+rVV10 single point with band energies (8 atoms, 48 k-points, bands at 16 k-points, cell with vacuum): 18 s on 4 vCPUs (AMD EPYC).", "HSE06 single point with band energies, 4 runs (8 atoms, 42 k-points): from 27 s (bands at 5 k-points) to 42 s (bands at 8 k-points) on 32 vCPUs (AMD EPYC), summing to 2.3 min.", "HSE06 single point with band energies, 3 runs (8 atoms, 80 k-points): from 23 s (bands at 3 k-points) to 30 s (bands at 11 k-points) on 16 vCPUs (AMD EPYC), summing to 82 s.", "r²SCAN+rVV10+SOC single point with band energies, 2 runs (8 atoms, 30 k-points): 24 s (bands at 15 k-points) and 39 s (with a search for the band edges over many further k-points) on 16 vCPUs (AMD EPYC).", "Together these used 3.0 vCPU-hours."]}}